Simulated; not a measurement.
{"formula": "Hf2Ir2Sn", "space_group": "P4/mbm", "property": "relaxed structure and formation energy", "method": {"name": "r²SCAN", "program": "dft", "known_error": "On alloys and other crystals with few anions or none in our tests, it missed measured formation enthalpies by 0.05 eV per atom and volumes by 1.5% on average. Its competing phases and elements may have used any of our builds. Put on one zero, their energies agreed within 0.13 meV per atom in nine of ten, but about one magnetic run in fifty ended in another state."}, "notes": ["A learned potential took the relaxation's first steps, and DFT finished it. No distortion of lower symmetry was looked for, except any that an order of spins or orbitals brings, so the crystal may be unstable against one.", "The values with spin–orbit coupling rest on a further run, with no atom moved. All the others leave it out.", "The hull is built from a list of measured and predicted phases of these elements, in the same method. Most of those were relaxed by a learned potential and then loosely by DFT, which in a few left the potential's cell as it was.", "In our tests the cohesive energies of 22 transition metals missed by 0.4 eV per atom on average, and a compound carries its elements' errors in proportion.", "The states at the Fermi level are averaged over about 0.1 eV.", "The formation energy is relative to hcp Hf, fcc Ir and grey Sn.", "Our list of phases has no other structure of this formula, so none was compared.", "r²SCAN puts grey tin, the reference for Sn, about 0.1 eV per atom too far below white tin, the metal (against the real difference in Mehl et al., arXiv:2010.07168). So a metal's formation energy can be about 0.1 eV too high for each Sn atom, as our fit to measured intermetallics also finds, with a wide scatter. That changes its energy above the hull only where elemental Sn is a competing phase."], "structure": {"cell": {"a": 7.72, "c": 3.135}, "sites": [["Hf", "4g", 0.1601, 0.6601, 0], ["Ir", "4h", 0.3671, 0.8671, 0.5], ["Sn", "2b", 0, 0, 0.5]], "relaxed_in": "r²SCAN", "before_relaxation": {"source": "a calculated one from the Open Quantum Materials Database", "space_group": "P4/mbm", "cell": {"a": 7.756, "c": 3.151}, "sites": [["Hf", "4g", 0.1603, 0.6603, 0], ["Ir", "4h", 0.3674, 0.8674, 0.5], ["Sn", "2b", 0, 0, 0.5]]}}, "values": {"formation_energy_eV_per_atom": -0.838, "energy_above_hull_meV_per_atom": 60, "cohesive_energy_eV_per_atom": 6.88, "band_gap_eV": 0.0, "states_at_fermi_level_per_eV_per_atom": 0.15, "unenhanced_sommerfeld_coefficient_mJ_per_K2_per_mol_of_atoms": 0.34, "density_g_per_cm3": 15.29, "volume_Å3_per_atom": 18.69, "magnetic_order": "none", "formation_energy_with_spin_orbit_eV_per_atom": -0.832, "band_gap_with_spin_orbit_eV": 0.0, "states_at_fermi_level_with_spin_orbit_per_eV_per_atom": 0.16, "dimensions_of_bonding": 3, "is_polar": false, "nearest_neighbours_Å": {"Hf–Ir": 2.75, "Ir–Sn": 3.01}, "neighbours": {"Hf": "6 Ir (2 at 2.75 and 4 at 2.76 Å), 3 Hf (2 at 3.14 and 1 at 3.50 Å) and 4 Sn at 3.30 Å", "Ir": "6 Hf (2 at 2.75 and 4 at 2.76 Å), 3 Ir (1 at 2.90 and 2 at 3.14 Å) and 2 Sn at 3.01 Å", "Sn": "4 Ir at 3.01 Å, 2 Sn at 3.14 Å and 8 Hf at 3.30 Å"}, "lowest_mixture_of_other_formulas": [{"formula": "HfIrSn", "space_group": "F-43m", "share_of_atoms": 0.6, "formation_energy_eV_per_atom": -0.794, "structure_is_from": "OQMD"}, {"formula": "HfIr", "space_group": "Cmcm", "share_of_atoms": 0.4, "formation_energy_eV_per_atom": -1.053, "structure_is_by_analogy": true}], "energy_above_that_mixture_meV_per_atom": 60}, "notes_on_the_results": {"notes": ["The relaxed crystal is itself among the listed phases, one from OQMD.", "No lower state came from starting with parallel spins.", "Its electrons could fill whole bands, but these overlap the next by at least 1.62 eV."]}, "run_times": {"relaxation_and_ground_state": ["The learned potential PET-MAD, first guess at the structure, which DFT may not use (10 atoms): 14 s on 4 vCPUs (AMD EPYC).", "r²SCAN single point, 5 runs (10 atoms): from 9 s (192 k-points, light settings) to 19 s (500 k-points) on 4 vCPUs (AMD EPYC), summing to 75 s.", "r²SCAN relaxation (10 atoms, 192 k-points, 5 steps): 28 s on 4 vCPUs (AMD EPYC).", "r²SCAN single point with band energies (10 atoms, 252 k-points, bands at 138 k-points): 14 s on 16 vCPUs (AMD EPYC).", "r²SCAN single point with density of states (10 atoms, 108 k-points, 864-point k-mesh for the density of states): 26 s on 4 vCPUs (AMD EPYC).", "r²SCAN+SOC single point with density of states (10 atoms, 108 k-points, 864-point k-mesh for the density of states): 23 s on 16 vCPUs (AMD EPYC).", "Together these used 19 vCPU-minutes."]}}